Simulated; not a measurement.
{"formula": "Co2Zn3Si", "space_group": "Fd-3m", "property": "altermagnetism and spin splitting", "method": {"name": "r²SCAN", "program": "dft", "known_error": "Its classing of a given order agreed with a second analysis for all 137 antiferromagnets in our tests, so it is as sure as the calculated order and structure."}, "notes": ["The remaining notes are on the crystal's structure and ground state.", "r²SCAN puts the magnetic metals Cr, Fe and Co too low in energy beside many of their compounds, so one that has been made can seem unstable, most of all where that element is among its competing phases.", "r²SCAN can give a metal moments that are too large, or that the real one lacks, and can choose the wrong order."], "structure": {"origin_choice": 2, "cell": {"a": 10.553}, "sites": [["Co", "32e", 0.2099, 0.2099, 0.2099], ["Zn", "48f", 0.437, 0.125, 0.125], ["Si", "16c", 0, 0, 0]], "relaxed_in": "r²SCAN", "starting_structure": "a guess, made by putting other elements into another crystal's structure, and relaxing or resizing it with learned potentials"}, "values": {"is_altermagnet": false, "largest_spin_moment_within_a_sphere_μB": 0.62}, "ground_state": {"method": "r²SCAN", "program": "dft", "energy_above_hull_meV_per_atom": 8, "magnetic_order": "antiferromagnetic"}, "notes_on_the_results": {"notes": ["In the calculated order, spins are parallel out to 2.53 Å, and opposed in all of the Co–Co pairs at 3.83 Å and in all at 4.59 Å. The real crystal's pattern can be another.", "It isn't an altermagnet, since an inversion takes one spin's atoms to the other's, which makes the two spins' bands the same at every k-point. None of the orders that were searched is one."]}}